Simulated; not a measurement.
{"formula": "Sc2AlCrO6", "space_group": "R3", "property": "effective masses", "method": {"name": "r²SCAN+U without spin–orbit coupling or phonons, as the bare bands' conductivity masses, averaged over each edge's carriers at 300 K", "program": "The DFT code and BoltzTraP2 26.3.1"}, "notes": ["A carrier's mass is the harmonic mean over directions.", "The distance to the next band is the least at one k-point, among the states within 0.1 eV of the edge.", "The moments are held in their order, which a real crystal may have lost at 300 K. Another order, even of nearly the same energy, can halve or double a heavy mass.", "Values are capped at 50 mₑ. A heavier mass is only rough, and the interpolation's noise can make it far too light.", "These masses can depend strongly on the U, and with the same U two codes differed by a quarter in one of our tests. Real carriers in such a crystal may hop as small polarons, which are left out.", "The remaining notes are on the crystal's structure and ground state.", "In our tests on oxides, the gap in r²SCAN with a U missed measured ones by 0.5 eV on average, and was about as often too wide as too narrow.", "r²SCAN+U can choose the wrong magnetic order, or give one to a crystal that really has none."], "caution": "Some of these results are doubtful; see the notes after them.", "structure": {"cell": {"a": 5.119, "c": 13.447}, "sites": [["Sc", "3a", 0, 0, 0], ["Sc", "3a", 0, 0, 0.4986], ["Al", "3a", 0, 0, 0.2126], ["Cr", "3a", 0, 0, 0.7104], ["O", "9b", 0.0508, 0.3423, 0.281], ["O", "9b", 0.0583, 0.6999, 0.7842]], "relaxed_in": "r²SCAN+U (U = 1 eV on Cr)", "starting_structure": "a calculated one from the Alexandria database"}, "values": {"electron_mass_mₑ": 37, "electron_masses_by_direction_mₑ": {"in the ab plane": 26, "along c": "over 50"}, "electron_density_of_states_mass_mₑ": 29, "effective_density_of_conduction_states_at_300_K_per_cm3": 3.9e+21, "distance_to_the_next_conduction_band_of_its_spin_eV": 0.0, "hole_mass_mₑ": 9.3, "hole_masses_by_direction_mₑ": {"in the ab plane": 8.4, "along c": 12}, "hole_density_of_states_mass_mₑ": 14, "effective_density_of_valence_states_at_300_K_per_cm3": 1.3e+21, "distance_to_the_next_valence_band_of_its_spin_eV": 0.06}, "ground_state": {"method": "r²SCAN+U", "program": "dft", "energy_above_hull_meV_per_atom": 52, "magnetic_order": "antiferromagnetic"}, "notes_on_the_results": {"notes": ["Electrons: 25.6 mₑ in the ab plane and 250 along c, with a harmonic mean of 36.5. Their density-of-states mass, with all bands and valleys, is 28.7 mₑ. At the edge's own wavevector, the next band of its spin lies 0.12 eV higher. Among the states within 0.1 eV of the edge, that vertical distance falls to zero.", "The magnetic cell is twice as large as the crystal's primitive cell. That folds the bands, so the next band can be the same one, brought from another wavevector."], "on_the_method": {"known_error": "We have no test on magnets or on bands as narrow as its electrons' and holes', whose masses depend strongly on the functional and the U, and whose real carriers often hop as small polarons."}}, "run_times": {"this_property": ["r²SCAN+U single point with band energies, 4 runs (20 atoms, 256 k-points, spin-polarised): from 33 s (bands at 46 k-points) to 86 s (bands at 320 k-points) on 16 vCPUs (AMD EPYC), summing to 4.3 min.", "BoltzTraP2, band interpolation and Boltzmann transport (20 atoms, 14 bands, 279 irreducible k-points): 9 s on 4 vCPUs (AMD EPYC).", "Together these used 69 vCPU-minutes."]}}